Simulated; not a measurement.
{"material": "amorphous SiO₂/largely crystalline HfO₂ with an oxide layer of 75% Pb and 25% Sc", "family": "dipole layers between amorphous silica and largely crystalline hafnia", "design": {"dopant": "Sc", "codopant": "Pb", "share": 75}, "added_cations_1e14_per_cm2": {"Pb": 5.44, "Sc": 1.81}, "method": "Learned potentials made this structure. NEP89 quenched the two films, and PET-MAD relaxed them, and then, with every mass set to 25 u, melted the middle of the stack at 5000 K, held it at 3200 K for 4.5 ps, cooled it to 1400 K in 9 ps and then to 100 K, and relaxed it. r²SCAN at 500 eV (PAW, Γ point, dipole correction) then relaxed it for up to 12 steps, towards 0.12 eV/Å. Atoms tagged 0 stayed where the potentials put them, and those tagged 2 moved as one body. The undoped stacks' and crystalline oxides' values were calculated beforehand in the DFT code, with the same PAW files. A threshold shift is the vacuum step of a blank, which is the same stack with a layer of HfO₂, less this stack's.", "check_against_measurements": "This method missed its check: for six elements, differences between mean shifts were 0.32 V off, where 0.25 was allowed and predicting no change gives 0.44. That supports a large change's direction, and not its size. The other quantities are unchecked. No measured shift was compared for Pb. Measured with Sc alone, in other stacks: −0.05 V for a whole film of its oxide, with fixed charge taken out (Adachi et al., ECS Transactions 11(4), 157, 2007).", "limits": "There is no silicon channel, gate metal or fixed charge, and the layer was put at the interface by hand. The potentials have no explicit long-range electrostatics. PET-MAD's energies favour large dipoles more than r²SCAN's do, so it probably exaggerates differences between layers. The slab's free faces can set its gap. The melt's height is fixed by an assumed volume for each oxide, which the added thickness mostly repeats.", "note": "This is one small glass. Its step scatters from glass to glass by 0.6 to 1.2 V, depending on the layer, so only the mean of many is a prediction. A state's shares are as the DFT code divides it among the atoms, and another division would give other shares.", "zero_of_the_shifts": "The blank only adds HfO₂ to HfO₂, which should shift nothing, yet its vacuum step lies 0.26 ± 0.05 V from that of the stack with no layer, for an unknown cause. So the zero of these shifts is unsure by about that much, and those from the blank were mostly more negative than the measured ones.", "threshold_shift_of_all_cells_V": {"mean": -0.781, "standard_error": 0.069, "cells": 127, "mean_from_the_stack_with_no_layer": -0.507}, "r2SCAN": {"vacuum_step_hafnia_less_silica_eV": -1.249, "slab_gap_eV": 3.539, "highest_filled_state_shares": {"O": 0.78, "Si": 0.0, "Hf": 0.04, "Pb": 0.18, "Sc": 0.01}, "lowest_empty_state_shares": {"O": 0.39, "Si": 0.01, "Hf": 0.04, "Pb": 0.54, "Sc": 0.02}, "threshold_shift_V": 0.195, "largest_force_left_eV_per_angstrom": 0.106, "dopants": {"Pb": {"effective_coordination_number": 3.63, "oxygen_bond_angstrom": 2.38, "share_of_its_oxygens_on_Si": 0.28, "share_of_its_oxygens_on_Hf": 0.72}, "Sc": {"effective_coordination_number": 4.42, "oxygen_bond_angstrom": 2.024, "share_of_its_oxygens_on_Si": 0.56, "share_of_its_oxygens_on_Hf": 0.44}}, "Si_O_Si_bridges": 44, "oxygens_on_one_Si": 8, "O_O_bonds": 0}, "structure_from_the_learned_potentials": {"cell_angstrom": [10.5, 10.5, 29.0], "elements": "O Si O O O Si Si Si Si O O Si O O Si O O Si O O O Si O O O O O Si Si Si O O O O O Si O Si O Si O O O Si Si O O O Si Si O O Si O Si O O O O O O Si O O Si O O O O O O Si Hf O O Hf O Hf O Hf O O Hf O Hf O O O O O Hf Hf Hf O O Hf O O O Hf O Hf O Hf O O O O Hf Hf Hf Hf O Hf O O O Hf O O O O O Hf O Hf O O O O Hf O O O O Hf O O O O O Hf O O O Pb O Pb O O O O O O Sc O Pb Sc Pb Pb Pb", "tags": "00010110100001111010110111100011010001011100000110011110100001100101011122221121112222111111222122112222111122111222211221212211111221112122221111111111111111111", "positions_angstrom": [[9.705, 2.914, 5.12], [5.353, 4.503, 6.531], [2.316, 9.972, 5.645], [7.466, 3.531, 10.632], [0.91, 6.389, 7.461], [9.041, 6.069, 12.055], [5.61, 8.946, 10.708], [0.956, 6.766, 5.861], [2.908, 7.475, 11.208], [6.154, 0.969, 7.726], [7.594, 1.298, 5.558], [10.492, 2.656, 8.27], [0.578, 3.699, 7.175], [6.902, 8.55, 9.807], [4.017, 3.744, 9.135], [1.819, 7.09, 10.022], [0.513, 0.044, 12.343], [9.18, 1.547, 5.897], [5.209, 10.411, 10.1], [6.654, 5.392, 6.152], [2.088, 6.186, 14.633], [2.02, 10.197, 11.824], [1.204, 1.643, 8.648], [9.94, 0.008, 9.97], [7.668, 5.878, 12.87], [5.802, 0.752, 16.707], [9.629, 4.524, 11.814], [7.882, 5.614, 7.157], [3.874, 9.891, 6.181], [2.011, 6.292, 8.646], [7.296, 8.282, 14.33], [6.454, 6.081, 9.928], [5.508, 2.968, 6.014], [4.733, 5.974, 14.134], [10.183, 0.298, 5.547], [0.75, 9.684, 6.11], [4.953, 0.424, 5.479], [7.621, 7.132, 9.495], [9.308, 1.839, 7.495], [3.262, 5.662, 13.627], [2.006, 10.208, 10.168], [5.028, 4.003, 10.396], [0.666, 5.363, 5.038], [6.073, 1.426, 6.161], [3.725, 6.947, 6.344], [9.153, 5.271, 6.312], [5.13, 4.514, 8.152], [2.621, 4.656, 9.042], [9.033, 3.306, 10.949], [10.303, 4.247, 5.854], [4.221, 5.457, 5.886], [9.962, 3.311, 9.616], [0.846, 0.097, 9.102], [8.507, 9.866, 12.293], [6.545, 4.489, 9.682], [3.804, 10.355, 7.746], [9.203, 1.87, 11.697], [2.442, 7.147, 5.408], [4.506, 8.368, 6.107], [0.769, 9.697, 7.744], [0.193, 8.203, 5.644], [7.227, 9.518, 13.276], [5.99, 9.125, 12.253], [7.91, 7.113, 7.808], [4.909, 0.551, 8.695], [2.368, 8.65, 12.194], [7.689, 4.542, 8.378], [4.095, 2.112, 8.934], [3.37, 6.848, 7.94], [4.316, 7.979, 10.571], [8.843, 6.781, 10.52], [9.61, 0.3, 11.566], [0.963, 6.665, 23.523], [0.955, 2.662, 21.955], [0.963, 5.188, 22.139], [4.461, 1.411, 23.536], [9.671, 1.268, 20.047], [2.774, 10.12, 18.322], [2.713, 5.514, 23.955], [0.759, 2.626, 19.836], [4.882, 3.692, 18.059], [0.262, 2.554, 15.023], [6.211, 4.074, 22.429], [6.213, 0.262, 23.962], [0.96, 1.408, 23.535], [7.959, 10.441, 22.141], [9.974, 0.44, 16.695], [2.676, 3.501, 20.152], [2.758, 9.152, 20.247], [7.959, 3.812, 18.149], [6.365, 5.282, 18.23], [4.617, 2.699, 19.831], [7.962, 6.664, 23.526], [4.458, 7.911, 21.948], [0.961, 10.443, 22.134], [9.648, 5.018, 17.912], [2.71, 2.704, 23.91], [7.956, 2.664, 21.95], [0.956, 8.998, 18.27], [9.647, 10.331, 18.592], [6.214, 7.954, 23.903], [7.96, 1.412, 23.534], [4.462, 10.439, 22.146], [2.711, 4.072, 22.434], [9.67, 3.869, 20.281], [6.274, 1.417, 20.072], [4.562, 9.076, 18.143], [10.296, 5.44, 16.073], [6.211, 9.326, 22.431], [9.71, 9.328, 22.42], [6.149, 0.037, 18.61], [1.132, 1.69, 16.582], [0.337, 6.163, 18.998], [4.462, 6.658, 23.53], [2.705, 7.957, 23.901], [9.704, 2.708, 23.912], [7.957, 7.914, 21.941], [1.094, 7.759, 19.854], [2.79, 6.628, 19.938], [9.712, 5.519, 23.953], [4.46, 5.188, 22.14], [4.104, 1.011, 18.942], [9.712, 7.959, 23.89], [4.52, 7.672, 19.718], [4.458, 2.66, 21.95], [2.71, 9.325, 22.426], [6.228, 6.592, 19.976], [0.351, 3.292, 17.935], [7.878, 9.219, 18.36], [6.163, 9.122, 20.273], [7.821, 7.829, 19.813], [9.712, 0.264, 23.951], [6.212, 5.512, 23.954], [9.703, 8.825, 20.244], [2.515, 3.242, 16.276], [7.977, 2.571, 19.77], [2.707, 0.262, 23.954], [4.648, 6.405, 18.086], [7.961, 5.191, 22.138], [0.964, 7.913, 21.937], [6.208, 2.705, 23.905], [9.709, 4.076, 22.434], [6.279, 3.924, 20.261], [3.07, 6.141, 12.078], [10.177, 6.846, 12.865], [0.205, 7.511, 14.839], [7.953, 1.154, 18.233], [2.734, 5.242, 18.101], [2.592, 0.285, 16.415], [6.64, 5.398, 16.253], [6.789, 0.303, 14.162], [1.316, 1.049, 18.684], [8.202, 6.406, 18.428], [2.866, 4.037, 13.62], [1.207, 4.253, 15.083], [3.021, 0.779, 12.457], [8.108, 1.604, 15.878], [6.645, 6.344, 14.476], [4.722, 3.038, 15.917], [2.637, 2.832, 11.781], [4.941, 9.818, 15.302]]}, "structure_after_r2SCAN": {"cell_angstrom": [10.5, 10.5, 29.0], "elements": "O Si O O O Si Si Si Si O O Si O O Si O O Si O O O Si O O O O O Si Si Si O O O O O Si O Si O Si O O O Si Si O O O Si Si O O Si O Si O O O O O O Si O O Si O O O O O O Si Hf O O Hf O Hf O Hf O O Hf O Hf O O O O O Hf Hf Hf O O Hf O O O Hf O Hf O Hf O O O O Hf Hf Hf Hf O Hf O O O Hf O O O O O Hf O Hf O O O O Hf O O O O Hf O O O O O Hf O O O Pb O Pb O O O O O O Sc O Pb Sc Pb Pb Pb", "tags": "00010110100001111010110111100011010001011100000110011110100001100101011122221121112222111111222122112222111122111222211221212211111221112122221111111111111111111", "positions_angstrom": [[9.705, 2.914, 5.12], [5.353, 4.503, 6.531], [2.316, 9.972, 5.645], [7.499, 3.591, 10.666], [0.91, 6.389, 7.461], [9.211, 6.137, 11.913], [5.689, 8.995, 10.669], [0.956, 6.766, 5.861], [2.939, 7.617, 11.06], [6.154, 0.969, 7.726], [7.594, 1.298, 5.558], [10.492, 2.656, 8.27], [0.578, 3.699, 7.175], [6.984, 8.584, 9.791], [4.035, 3.745, 9.181], [1.803, 7.231, 9.932], [0.582, 0.13, 12.289], [9.18, 1.547, 5.897], [5.304, 10.474, 10.105], [6.654, 5.392, 6.152], [2.275, 6.565, 14.411], [2.115, 10.294, 11.8], [1.204, 1.643, 8.648], [9.997, 0.029, 9.913], [7.84, 6.062, 12.728], [5.887, 1.258, 16.208], [9.715, 4.55, 11.78], [7.882, 5.614, 7.157], [3.874, 9.891, 6.181], [2.011, 6.292, 8.646], [7.596, 8.502, 14.268], [6.504, 6.12, 9.941], [5.508, 2.968, 6.014], [4.878, 6.305, 13.877], [10.183, 0.298, 5.547], [0.75, 9.684, 6.11], [4.953, 0.424, 5.479], [7.67, 7.154, 9.47], [9.308, 1.839, 7.495], [3.415, 5.94, 13.404], [2.088, 10.263, 10.147], [5.083, 4.026, 10.397], [0.666, 5.363, 5.038], [6.073, 1.426, 6.161], [3.725, 6.947, 6.344], [9.153, 5.271, 6.312], [5.13, 4.514, 8.152], [2.631, 4.681, 9.094], [9.06, 3.349, 10.928], [10.303, 4.247, 5.854], [4.221, 5.457, 5.886], [9.96, 3.348, 9.587], [0.909, 0.102, 9.081], [8.606, 9.848, 12.112], [6.558, 4.523, 9.698], [3.804, 10.355, 7.746], [9.263, 1.908, 11.664], [2.442, 7.147, 5.408], [4.506, 8.368, 6.107], [0.769, 9.697, 7.744], [0.193, 8.203, 5.644], [7.36, 9.631, 13.148], [6.077, 9.102, 12.23], [7.91, 7.113, 7.808], [4.909, 0.551, 8.695], [2.446, 8.736, 12.143], [7.689, 4.542, 8.378], [4.105, 2.118, 8.939], [3.37, 6.848, 7.94], [4.355, 8.109, 10.443], [8.969, 6.782, 10.379], [9.685, 0.345, 11.48], [1.102, 7.18, 23.015], [1.093, 3.178, 21.447], [1.101, 5.703, 21.631], [4.599, 1.926, 23.027], [9.831, 1.75, 19.516], [2.913, 10.574, 17.871], [2.851, 6.03, 23.447], [0.903, 3.118, 19.296], [4.951, 4.195, 17.642], [0.765, 2.935, 14.306], [6.349, 4.589, 21.921], [6.351, 0.778, 23.453], [1.098, 1.923, 23.026], [8.097, 10.957, 21.632], [10.117, 0.935, 16.171], [2.798, 4.003, 19.646], [2.889, 9.664, 19.754], [8.078, 4.258, 17.728], [6.476, 5.702, 17.918], [4.731, 3.153, 19.343], [8.1, 7.179, 23.017], [4.596, 8.427, 21.439], [1.099, 10.958, 21.625], [9.738, 5.472, 17.54], [2.848, 3.22, 23.401], [8.095, 3.179, 21.441], [1.088, 9.475, 17.767], [9.773, 10.806, 18.054], [6.352, 8.469, 23.395], [8.099, 1.928, 23.025], [4.6, 10.954, 21.638], [2.849, 4.588, 21.925], [9.82, 4.366, 19.751], [6.405, 1.9, 19.556], [4.69, 9.548, 17.626], [10.356, 5.911, 15.696], [6.349, 9.841, 21.923], [9.848, 9.844, 21.911], [6.27, 0.518, 18.083], [1.327, 2.081, 16.056], [0.422, 6.657, 18.589], [4.6, 7.174, 23.022], [2.843, 8.472, 23.392], [9.842, 3.224, 23.403], [8.095, 8.429, 21.432], [1.212, 8.252, 19.364], [2.924, 7.148, 19.462], [9.85, 6.034, 23.445], [4.599, 5.703, 21.632], [4.232, 1.466, 18.469], [9.85, 8.474, 23.382], [4.67, 8.169, 19.237], [4.596, 3.175, 21.442], [2.848, 9.84, 21.917], [6.361, 7.094, 19.58], [0.429, 3.742, 17.376], [8.014, 9.68, 17.825], [6.303, 9.628, 19.756], [7.954, 8.331, 19.307], [9.851, 0.78, 23.443], [6.35, 6.028, 23.445], [9.828, 9.342, 19.736], [2.682, 3.646, 16.049], [8.121, 3.002, 19.286], [2.845, 0.777, 23.446], [4.818, 6.887, 17.642], [8.099, 5.706, 21.63], [1.102, 8.428, 21.428], [6.346, 3.22, 23.396], [9.848, 4.591, 21.926], [6.402, 4.412, 19.77], [3.155, 6.252, 11.845], [10.426, 6.888, 12.627], [0.288, 7.906, 14.467], [8.082, 1.605, 17.724], [2.895, 5.726, 17.658], [2.745, 0.682, 15.916], [6.686, 5.576, 15.902], [6.947, 0.529, 13.83], [1.489, 1.538, 18.166], [8.278, 6.866, 17.961], [3.051, 4.344, 13.535], [1.386, 4.766, 14.922], [3.049, 0.869, 12.521], [8.082, 1.98, 15.346], [6.788, 6.642, 14.252], [4.93, 3.666, 15.419], [1.888, 2.885, 12.24], [4.786, 10.36, 14.817]]}, "run_times": ["melt and quench of 2 cells with the learned potential PET-MAD, 64 runs (161 atoms): 2,574 to 8,389 s each on 4 vCPUs (AMD EPYC, Intel Xeon).", "r²SCAN relaxation, 128 runs (161 atoms): 114 to 1,259 s each on 16 vCPUs (AMD EPYC, Intel Xeon).", "HSE06 single point, 4 runs (161 atoms): 429 to 962 s each on 16 vCPUs (AMD EPYC, Intel Xeon)."]}